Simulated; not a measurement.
{"formula": "NaGdF4", "space_group": "I4_1/amd", "property": "band gap", "method": {"name": "HSE06, without phonons or spin–orbit coupling", "program": "dft", "known_error": "In our tests on 19 halides to which it gave over 6 eV, HSE06 was 2 eV narrower than the measured gap on average."}, "notes": ["HSE06 with spin–orbit coupling isn't set up here for magnets.", "Coordinates of k are in the reciprocal axes of the conventional cell.", "The remaining notes are on the crystal's structure and ground state.", "r²SCAN can choose the wrong magnetic order, or give one to a crystal that really has none."], "caution": "The crystal's structure or ground state is in some doubt; see the notes after the results.", "values": {"band_gap_eV": 9.02, "gap_type": "direct", "valence_top_at": "Γ", "conduction_bottom_at": "Γ", "least_direct_gap_eV": 9.02, "band_gap_with_spin_orbit_eV": null}, "structure": {"origin_choice": 2, "cell": {"a": 5.468, "c": 10.881}, "sites": [["Na", "4a", 0, 0.75, 0.125], ["Gd", "4b", 0, 0.25, 0.375], ["F", "16f", 0.2645, 0, 0]], "relaxed_in": "r²SCAN", "starting_structure": "a calculated one from the Open Quantum Materials Database"}, "ground_state": {"method": "r²SCAN", "program": "dft", "energy_above_hull_meV_per_atom": 25, "band_gap_eV": 5.95, "magnetic_order": "ferromagnetic", "kind_of_order_is_decided_in_this_method": false}, "notes_on_the_results": {"notes": ["Both edges belong to the majority spin.", "The valence bands are as high at the zone-boundary point k = (0, 0, 1), to within 0.01 eV.", "The remaining notes are on the crystal's structure and ground state.", "The crystal lies 25 meV per atom above another structure of this formula, one from the Materials Project in space group P1.", "The magnetic order is undecided, since the lowest states are too close to rank with confidence.", "The gap depends on the order: in r²SCAN and on the same k-points, another state, with opposed spins and no net moment, has a gap that is 0.18 eV wider."]}, "run_times": {"this_property": ["HSE06 single point with band energies (12 atoms, 32 k-points, bands at 2 k-points, spin-polarised): 15 s on 16 vCPUs (AMD EPYC)."]}}